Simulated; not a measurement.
{"formula": "CoRuIr2", "space_group": "P4/mmm", "property": "magnetic ground state among collinear orders", "method": {"name": "r²SCAN", "program": "dft", "known_error": "On metals of V to Ni other than oxides and halides in our tests, it told rightly whether a magnet has a net moment or is an antiferromagnet in 82 of 96, made strong magnets' net moments 14% too large on average, and gave moments to 13 of 22 that have no magnetic order. Its competing phases and elements may have used any of our builds. Put on one zero, their energies agreed within 0.13 meV per atom in nine of ten, but about one magnetic run in fifty ended in another state."}, "notes": ["The moments are spins alone, and a site's is that within a sphere whose radius is about 0.4 of its atom's shortest bond.", "The values with spin–orbit coupling rest on a further run, with no atom moved and the spins started along c. All the others leave it out.", "Moments that are too large can reverse the polarisation's sign, as they do in iron.", "r²SCAN puts the magnetic metals Cr, Fe and Co too low in energy beside many of their compounds, so one that has been made can seem unstable, most of all where that element is among its competing phases.", "In our tests r²SCAN made most magnetic metals' net moments too large, a few by over half. A weak moment can be several times too large, and even a large one may not be real."], "caution": "Some of these results are doubtful; see the notes after them.", "structure": {"cell": {"a": 2.692, "c": 7.323}, "sites": [["Co", "1a", 0, 0, 0], ["Ru", "1b", 0, 0, 0.5], ["Ir", "2h", 0.5, 0.5, 0.2424]], "relaxed_in": "r²SCAN", "starting_structure": "a calculated one from the Alexandria database"}, "values": {"magnetic_order": "ferromagnetic", "kind_of_order_is_decided_in_this_method": true, "net_moment_μB_per_formula_unit": 2.14, "magnetisation_T": 0.47, "site_moments_μB": {"Co": 1.98, "Ru": -0.3, "Ir": 0.27}, "spin_polarisation_at_fermi_level_percent": -27, "with_spin_orbit": {"sizes_of_spin_moments_μB": {"Co": 1.95, "Ru": 0.3, "Ir": 0.26}, "net_spin_moment_μB_per_formula_unit": 2.08}, "without_it_on_the_same_k_points": {"sizes_of_spin_moments_μB": {"Co": 1.98, "Ru": 0.31, "Ir": 0.27}, "net_spin_moment_μB_per_formula_unit": 2.13}, "list_of_orders": [{"order": "parallel spins", "energy_meV_per_magnetic_atom": 0}, {"order": "spins opposed in none of the Co–Co pairs at 2.69 Å and half at 7.32 Å", "energy_meV_per_magnetic_atom": 20}, {"order": "spins opposed in none of the Co–Co pairs at 2.69 Å and all at 7.32 Å", "energy_meV_per_magnetic_atom": 45}, {"order": "spins opposed in 1/4 of the Co–Co pairs at 2.69 Å and none at 7.32 Å", "energy_meV_per_magnetic_atom": 62}, {"order": "spins opposed in all of the Co–Co pairs at 2.69 Å and none at 7.32 Å", "energy_meV_per_magnetic_atom": 113}]}, "ground_state": {"method": "r²SCAN", "program": "dft", "energy_above_hull_meV_per_atom": 44}, "notes_on_the_results": {"notes": ["By their coarse meshes of k-points, the list's energies can be several meV off.", "The polarisation is averaged over about 0.1 eV, and is negative since it favours the minority spin.", "The opposed moments on Ru are too small to count in the order's name, and over 0.5 μB they would make it ferrimagnetic.", "This is the lowest state found from 12 collinear starts. The list's distances and energies, per Co, are from rougher runs with fewer k-points, on the structure relaxed from parallel spins. With the two compared states relaxed and with the full k-points, the best other state of short period (spins opposed in none of the pairs at 2.69 Å and all at 7.32 Å) lies 35 meV per Co higher. An order that turns over less often, as with two layers up and two down, or unevenly, as with one spin in four, lies closer to parallel spins, at +17.4 meV per Co with the full k-points, but isn't counted as the best other state. The list leaves out further states, from +64 up."]}}